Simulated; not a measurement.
{"formula": "MoSCl", "space_group": "F-43m", "property": "spin–orbit splittings at the band edges", "method": {"name": "r²SCAN with spin–orbit coupling", "program": "dft", "known_error": "In our tests on 11 semiconductors with no atom heavier than tellurium, r²SCAN's split-off energies were typically 5% under the measured ones (in Carrier and Wei, arXiv:cond-mat/0403409), while its gaps are usually too narrow, and its spin splittings have had only one test against measurement (Sakano et al., arXiv:1205.3005)."}, "notes": ["The bands, and so the gap, were made self-consistent with spin–orbit coupling, with no atom moved.", "Coordinates of k are in the reciprocal axes of the conventional cell."], "structure": {"cell": {"a": 9.759}, "sites": [["Mo", "16e", 0.1005, 0.1005, 0.1005], ["S", "16e", 0.8662, 0.8662, 0.8662], ["Cl", "16e", 0.3684, 0.3684, 0.3684]], "relaxed_in": "r²SCAN", "starting_structure": "a calculated one from the Materials Project"}, "values": {"r²SCAN_gap_without_the_coupling_eV": 1.1, "r²SCAN_gap_with_the_coupling_eV": 1.05, "valence_top_at": "near k = (0.67, 0.67, 0)", "conduction_bottom_at": "X", "valence_spin_splitting_meV": 99, "conduction_spin_splitting_meV": 0, "conduction_spin_splitting_coefficient_α_eV_Å": "under 0.05"}, "ground_state": {"method": "r²SCAN", "program": "dft", "energy_above_hull_meV_per_atom": 0, "magnetic_order": "none"}, "notes_on_the_results": {"notes": ["Without the coupling, neither edge is a threefold level that lies clear of the other bands, so no split-off energy is given.", "Spins at the valence edge: the band's two branches lie 99 meV apart. The edge is a valley away from the k-points at which time reversal makes them meet, so it has no linear coefficient. Of such points the band comes nearest to the edge at X, 12 meV lower, near which its branches part by 2αk, with α of 0.13 eV Å across [1 0 0] and next to nothing along it.", "Spins at the conduction edge: the band's two branches lie within 1 meV of each other. Near X they have no splitting that is linear in k, or one with a coefficient under 0.05 eV Å. The fit gives about 0.010, which is too small to be resolved here.", "The remaining notes are on the crystal's structure and ground state.", "At its size, the gap in r²SCAN is typically 20 to 40% too narrow, by our tests, and can be under half the real one."]}, "run_times": {"this_property": ["r²SCAN+SOC single point with band energies (12 atoms, 4×4×4 k-mesh, with a search for the band edges over many further k-points): 17 s on 16 vCPUs (AMD EPYC)."]}}